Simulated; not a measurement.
{"formula": "Ba6PdSe5", "space_group": "C2/m", "property": "refractive index and optical absorption", "method": {"name": "r²SCAN+rVV10 by independent particles, moved to HSE06's gap, without excitons, local fields, phonons or spin–orbit coupling", "program": "dft", "known_error": "In our tests on 54 crystals with direct gaps over 1.2 eV, it missed the refractive index measured below the gap by 3% on average, while Abbe numbers were about a quarter too high, and absorption near the edge was often only half the measured."}, "notes": ["The onsets share the error of HSE06's gap. In our tests on nine compounds of Pd, Pt or Ir without moments, none an oxide, fluoride or chloride, HSE06 missed the measured gap by 0.3 eV on average, either way.", "Coordinates of k are in the reciprocal axes of the conventional cell.", "The remaining notes are on the crystal's structure and ground state.", "The gap in r²SCAN+rVV10 is typically 20 to 30% too narrow, by our tests."], "structure": {"cell": {"a": 8.066, "b": 13.97, "c": 8.066, "beta": 109.47}, "sites": [["Ba", "4i", 0.2478, 0, 0.7514], ["Ba", "8j", 0.2482, 0.1654, 0.2485], ["Pd", "2a", 0, 0, 0], ["Se", "2d", 0, 0.5, 0.5], ["Se", "4g", 0, 0.3335, 0], ["Se", "4h", 0, 0.1678, 0.5]], "relaxed_in": "r²SCAN+rVV10", "starting_structure": "a calculated one from the Alexandria database"}, "values": {"refractive_index_at_long_wavelengths": 2.42, "electronic_permittivity": 5.85, "refractive_index_at_589_nm": 2.9, "refractive_index_at_589_nm_by_polarisation": {"nearly perpendicular to the bc plane": 2.88, "along b": 2.9, "at 7° from c": 2.91}, "birefringence_at_long_wavelengths": 0.002, "birefringence_at_589_nm": 0.034, "abbe_number": null, "onset_of_direct_absorption_at_1_per_μm_eV": 2.23, "onset_above_band_gap_eV": 0.11, "onset_of_direct_absorption_at_10_per_μm_eV": 2.29, "direct_absorption_at_589_nm_per_μm": 0, "efficiency_of_an_ideal_solar_cell_0.5_μm_thick_by_direct_absorption_percent": 16.8}, "ground_state": {"method": "r²SCAN+rVV10", "program": "dft", "energy_above_hull_meV_per_atom": 41, "magnetic_order": "none"}, "notes_on_the_results": {"notes": ["Every transition is moved up by 0.22 eV, which makes the least direct gap 2.23 eV, as in HSE06. The band gap in HSE06 is 2.12 eV, and without phonons nothing is absorbed between the two.", "The transition across r²SCAN+rVV10's least direct gap, at a point near k = (0.09, 1, −0.08), is forbidden or nearly so: its Kane energy 2|p|²/m is under 0.01 eV. The first transition at that point whose mean Kane energy is 1 eV or more lies 0.47 eV higher. But absorption is strong just above that gap, so the transition across the least direct gap doesn't describe the edge.", "The polarisations' onsets lie close together: their spread, from where one reaches 1 per μm to where all do, is 0.01 eV.", "Up to 9 eV, the mean ε₂, smoothed, has peaks of 5.4 at 2.7 eV, 6.2 at 3.6 eV and 6.8 at 6.8 eV.", "The mean index rises by 0.5679 from 656 to 486 nm, for an Abbe number of 3.4, which doesn't count, since the crystal absorbs at or near those wavelengths.", "Sunlight (AM1.5G) offers 12.1 mA/cm² above the band gap of 2.12 eV, of which a film 500 nm thick on a mirror, with no reflection at its front, absorbs 10.0 by direct transitions. With only the radiative loss of a perfect absorber with that gap, a film's efficiency would be 16.8%."]}, "run_times": {"this_property": ["HSE06 single point with band energies (12 atoms, 3×3×3 k-mesh, bands at 9 k-points): 49 s on 16 vCPUs (AMD EPYC).", "r²SCAN+rVV10 single point with independent-particle optics, 2 runs (12 atoms, 36 k-points): 41 s (1 k-point for the optics, 60 empty bands) and 13 min (108 empty bands) on 4 vCPUs (AMD EPYC).", "Together these used 70 vCPU-minutes."]}}